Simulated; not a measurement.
{"formula": "Cs2MgNp2S6", "space_group": "C2/m", "property": "effective masses", "method": {"name": "r²SCAN+rVV10 without spin–orbit coupling or phonons, as the bare bands' conductivity masses, averaged over each edge's carriers at 300 K", "program": "The DFT code and BoltzTraP2 26.3.1"}, "notes": ["A carrier's mass is the harmonic mean over directions.", "The distance to the next band is the least at one k-point, among the states within 0.1 eV of the edge.", "The masses are averaged over magnetic domains.", "The moments are held in their order, which a real crystal may have lost at 300 K. Another order, even of nearly the same energy, can halve or double a heavy mass.", "Values are capped at 50 mₑ. A heavier mass is only rough, and the interpolation's noise can make it far too light.", "In reality an actinide's 5f bands are much changed by spin–orbit coupling and by correlation, which are left out, so the figures for any edge that is made of them are only a rough guide.", "The remaining notes are on the crystal's structure and ground state.", "A partly filled 5f shell has several states in r²SCAN, and a calculation can end in one that is up to 0.1 eV per atom above the lowest, with another gap and another ranking of the magnetic orders.", "The ground state's moments on neptunium are the spins alone, without the orbital moments that spin–orbit coupling brings. The real moments on neptunium, and their order, may be quite different, or they may vanish.", "r²SCAN puts the filled 5f levels of neptunium too high and the empty ones too low, so the real gap may be much wider than r²SCAN's.", "r²SCAN+rVV10 can choose the wrong magnetic order, or give one to a crystal that really has none."], "caution": "Some of these results are doubtful; see the notes after them.", "values": {"electron_mass_mₑ": 7.5, "electron_masses_by_direction_mₑ": {"along b": 3.4, "along a": 9.8, "normal to the ab plane": "over 50"}, "electron_density_of_states_mass_mₑ": 9.0, "effective_density_of_conduction_states_at_300_K_per_cm3": 6.7e+20, "distance_to_the_next_conduction_band_of_its_spin_eV": 0.04, "hole_mass_mₑ": 23, "hole_masses_by_direction_mₑ": {"along b": 12, "at 7° from a": 29, "at 7° from the normal to the ab plane": "over 50"}, "hole_density_of_states_mass_mₑ": 16, "effective_density_of_valence_states_at_300_K_per_cm3": 1.5e+21, "distance_to_the_next_valence_band_of_its_spin_eV": 0.0}, "structure": {"cell": {"a": 6.862, "b": 11.864, "c": 8.456, "beta": 105.34}, "sites": [["Cs", "4g", 0, 0.1647, 0], ["Mg", "2c", 0, 0, 0.5], ["Np", "4h", 0, 0.3336, 0.5], ["S", "4i", 0.272, 0, 0.3253], ["S", "8j", 0.2237, 0.1663, 0.6763]], "relaxed_in": "r²SCAN+rVV10", "starting_structure": "a calculated one from the Alexandria database"}, "ground_state": {"method": "r²SCAN+rVV10", "program": "dft", "energy_above_hull_meV_per_atom": 0, "magnetic_order": "antiferromagnetic"}, "notes_on_the_results": {"notes": ["Electrons: 3.39 mₑ along b, 9.75 along a and 2000 normal to the ab plane, with a harmonic mean of 7.54. Their density-of-states mass, with all bands and valleys, is 8.97 mₑ. At the edge's own wavevector, the next band of its spin lies 0.11 eV higher. Among the states within 0.1 eV of the edge, that vertical distance falls to about 0.04 eV.", "Holes: 12.1 mₑ along b, 28.7 at 7° from a and 97 at 7° from the normal to the ab plane, with a harmonic mean of 23.4. Their density-of-states mass, with all bands and valleys, is 15.5 mₑ. At the edge's own wavevector, the next band of its spin lies 0.08 eV lower. Among the states within 0.1 eV of the edge, that vertical distance falls to zero.", "HSE06 puts a band edge in another valley, so the masses may differ from these.", "The gap of these bands, 1.14 eV, is well under HSE06's, 2.57, so their edges may be other states than the real ones, or have other shapes.", "The magnetic cell is twice as large as the crystal's primitive cell. That folds the bands, so the next band can be the same one, brought from another wavevector."], "on_the_method": {"known_error": "We have no test on magnets or on bands as narrow as its electrons' and holes', whose masses depend strongly on the functional, and whose real carriers often hop as small polarons."}}, "run_times": {"this_property": ["r²SCAN+rVV10 single point with band energies, 6 runs (22 atoms, 64 k-points, spin-polarised): from 7.7 min (bands at 2 k-points) to 13 min (bands at 320 k-points) on 16 vCPUs, summing to 61 min.", "BoltzTraP2, band interpolation and Boltzmann transport (22 atoms, 20 bands, 489 irreducible k-points): 8 s on 4 vCPUs (AMD EPYC).", "Together these used 16 vCPU-hours."]}}